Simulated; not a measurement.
{"formula": "SrRh6SiAs3", "space_group": "P-6m2", "property": "orbital make-up of the electronic states", "method": {"name": "r²SCAN, with Löwdin's projections of the states", "program": "our DFT code", "known_error": "In our tests on 61 crystals, our DFT code and VASP agreed within 0.05 eV on a centre and 1 point on a share nine times in ten, but another choice of orbitals often changes a share by 10 to 60% of itself, and typically moves a centre by 0.1 eV, or by 0.3 for an early metal's d and 0.7 for a metal's p."}, "notes": ["Our DFT code projects the states on free atoms' orbitals, made orthogonal by Löwdin's method, and our own script averages over energy, so counts and shares are approximate.", "A shell's centre is the mean energy of the middle 80% of its filled states, over all its element's atoms, and its marks are the means around their 10% and 90% points. Its count includes its share of the bonds, so a formally empty shell has one too.", "Energies are from the Fermi level, and states are counted down to −12 eV, or −17 for Si 3p, As 4s and As 4p. A shell may have gaps between its marks, so its centre is a mean and needn't be a level. Weight in a distant band can pull a mark far out, and the centre too.", "Densities of states are of both spins, and are converged to about 5%, except beside narrow peaks and in dips. Those at the Fermi level are averaged over about 0.1 eV, so beside a steep edge they take in its tail.", "The rest of the states lies in shells that aren't named, such as most elements' outer s, or in no orbital, as between the atoms. Most metals' empty p shells aren't projected on, so their neighbours' counts and shares take in part of that weight.", "The empty d shell of Sr is projected on for the shares, and not for the counts.", "The d shell of Sr is wide enough to take in part of the neighbours' states, so its weight at the Fermi level can be too high."], "values": {"filled_shells": {"Rh 4d": {"electrons_per_atom": 8.4, "centre_eV": -2.95, "lower_mark_eV": -5.5, "upper_mark_eV": -1.1}, "Si 3p": {"electrons_per_atom": 2.7, "centre_eV": -4.79, "lower_mark_eV": -6.5, "upper_mark_eV": -2.1}, "As 4s": {"electrons_per_atom": 1.6, "centre_eV": -12.16, "lower_mark_eV": -13.4, "upper_mark_eV": -7.2}, "As 4p": {"electrons_per_atom": 3.5, "centre_eV": -4.66, "lower_mark_eV": -6.6, "upper_mark_eV": -1.6}}, "states_at_the_fermi_level_per_eV_per_atom": 0.43, "mean_states_per_eV_per_atom_in_ranges_from_the_fermi_level": {"−1.5 to 0 eV": 0.59, "−0.3 to 0 eV": 0.41, "0 to 0.3 eV": 0.46, "0 to 1.5 eV": 0.45}, "shares_at_the_fermi_level_percent": {"Rh 4d": 69, "As 4p": 17, "Sr 4d": 4, "Si 3p": 3, "As 4s": 2, "the rest": 5}, "states_at_the_fermi_level_per_eV_per_atom_of_its_element": {"Sr 4d": 0.18, "Rh 4d": 0.54, "Si 3p": 0.13, "As 4s": 0.034, "As 4p": 0.26}}, "structure": {"cell": {"a": 7.194, "c": 3.801}, "sites": [["Sr", "1a", 0, 0, 0], ["Rh", "3j", 0.5324, 0.4676, 0], ["Rh", "3k", 0.2051, 0.7949, 0.5], ["Si", "1c", "1/3", "2/3", 0], ["As", "3k", 0.8085, 0.1915, 0.5]], "relaxed_in": "r²SCAN", "starting_structure": "a calculated one from the Open Quantum Materials Database"}, "ground_state": {"method": "r²SCAN", "program": "our DFT code", "energy_above_hull_meV_per_atom": 0, "magnetic_order": "none"}, "notes_on_the_results": {"notes": ["Within 1.5 eV of the Fermi level the density of states, per eV and atom and averaged over about 0.1 eV, is highest (1.45) at the lower end of that range. Within 1.5 eV of the Fermi level it is lowest (0.21) at +1.05 eV."]}, "run_times": {"this_property": ["Our DFT code, r²SCAN single point with density of states, 2 runs (11 atoms, 324 k-points, 2,057-point k-mesh for the density of states): 28 to 35 s each on 16 vCPUs (AMD EPYC).", "Of these, the runs added for the analysis of the shells (methods run: r²SCAN) used 9.3 vCPU-minutes.", "Of these, the runs added for the analysis of the Fermi level (methods run: r²SCAN) used 7.5 vCPU-minutes.", "A calculation may also rest on runs that weren't added for it."]}}